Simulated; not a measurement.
{"formula": "Ag2Zn", "space_group": "I4/mmm", "property": "electric field gradients and quadrupole couplings", "method": {"name": "r²SCAN", "program": "dft", "known_error": "In our tests on 74 crystals, 83 quadrupole couplings of various elements lay typically 10% from the measured ones, and within 25% four times in five, though small ones can be far off."}, "notes": ["The gradients are for atoms at rest. Vzz is the tensor's principal value of largest size. A coupling is the size of eQVzz/h, for the isotope's tabulated quadrupole moment Q (Stone, IAEA, INDC(NDS)-0833, 2021)."], "caution": "Some of these results are doubtful; see the notes after them.", "structure": {"cell": {"a": 2.921, "c": 11.345}, "sites": [["Ag", "4e", 0, 0, 0.3412], ["Zn", "2a", 0, 0, 0]], "relaxed_in": "r²SCAN", "starting_structure": "a calculated one, made by putting other elements into a structure from the Materials Project or the Crystallography Open Database and relaxing it with the learned potential PET-OMat"}, "values": {"sites": {"Ag": {"Vzz_1e21_V_per_m2": 1.68, "asymmetry": 0.0}, "Zn": {"Vzz_1e21_V_per_m2": -1.11, "asymmetry": 0.0, "Vzz_axis": "along c", "isotope": "67Zn", "quadrupole_coupling_size_MHz": 3.27, "highest_NQR_line_MHz": 0.98}}}, "ground_state": {"method": "r²SCAN", "program": "dft", "energy_above_hull_meV_per_atom": 13, "magnetic_order": "none"}, "notes_on_the_results": {"notes": ["At Ag, a coarser mesh of k-points may change the gradient by up to a quarter, or by 0.04 × 10²¹ V/m² where it is small.", "The remaining notes are on the crystal's structure and ground state.", "The crystal lies 13 meV per atom above another structure of this formula, one from Alexandria in space group P-62m."]}, "run_times": {"this_property": ["r²SCAN single point with electric field gradients (3 atoms, 21,600 k-points): 16 s on 16 vCPUs (AMD EPYC).", "r²SCAN single point with electric field gradients (3 atoms, 8,000 k-points): 20 s on 4 vCPUs (AMD EPYC).", "Together these used 5.6 vCPU-minutes."]}}